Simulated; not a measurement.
{"formula": "YMg2", "space_group": "P6_3/mmc", "property": "electric field gradients and quadrupole couplings", "method": {"name": "r²SCAN", "program": "dft", "known_error": "In our tests on 74 crystals, 83 quadrupole couplings of various elements lay typically 10% from the measured ones, and within 25% four times in five, though small ones can be far off."}, "notes": ["The gradients are for atoms at rest. Vzz is the tensor's principal value of largest size. A coupling is the size of eQVzz/h, for the isotope's tabulated quadrupole moment Q (Stone, IAEA, INDC(NDS)-0833, 2021). A site's number counts its element's sites in the structure's order."], "caution": "Some of these results are doubtful; see the notes after them.", "values": {"sites": {"Y": {"Vzz_1e21_V_per_m2": null}, "Mg1": {"Vzz_1e21_V_per_m2": 0.46, "asymmetry": 0.0, "Vzz_axis": "along c", "isotope": "25Mg", "quadrupole_coupling_size_MHz": 2.22, "highest_NQR_line_MHz": 0.665}, "Mg2": {"Vzz_1e21_V_per_m2": 0.71, "asymmetry": 0.11, "Vzz_axis": "at right angles to c", "isotope": "25Mg", "quadrupole_coupling_size_MHz": 3.44, "highest_NQR_line_MHz": 1.03}}}, "structure": {"cell": {"a": 6.051, "c": 9.866}, "sites": [["Y", "4f", "1/3", "2/3", 0.0652], ["Mg", "2a", 0, 0, 0], ["Mg", "6h", 0.8291, 0.6582, 0.25]], "relaxed_in": "r²SCAN", "starting_structure": "a measured one from the Crystallography Open Database"}, "ground_state": {"method": "r²SCAN", "program": "dft", "energy_above_hull_meV_per_atom": 0, "magnetic_order": "none"}, "notes_on_the_results": {"notes": ["In 10²¹ V/m², Vzz comes out as +0.2 (asymmetry 0.00) at Y. That isn't given as a value, since it changes much with the k-points."]}, "run_times": {"this_property": ["r²SCAN single point with electric field gradients (12 atoms, 847 k-points): 11 s on 16 vCPUs (Intel Xeon).", "r²SCAN single point with electric field gradients (12 atoms, 320 k-points): 6 s on 4 vCPUs (AMD EPYC).", "Together these used 3.3 vCPU-minutes."]}}